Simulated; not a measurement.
{"formula": "Cs2CeHo2S6", "space_group": "C2/m", "property": "orbital make-up of the electronic states", "method": {"name": "r²SCAN+rVV10, with Löwdin's projections of the states", "program": "our DFT code", "known_error": "In our tests on 61 crystals, our DFT code and VASP agreed within 0.05 eV on a centre and 1 point on a share nine times in ten, but another choice of orbitals often changes a share by 10 to 60% of itself, and typically moves a centre by 0.1 eV, or by 0.3 for an early metal's d and 0.7 for a metal's p."}, "notes": ["Our DFT code projects the states on free atoms' orbitals, made orthogonal by Löwdin's method, and our own script averages over energy, so counts and shares are approximate.", "A shell's centre is the mean energy of the middle 80% of its filled states, over all its element's atoms, and its marks are the means around their 10% and 90% points. Its count includes its share of the bonds, so a formally empty shell has one too.", "Energies are from the valence-band top, and states are counted down to −12 eV, or −17 for Cs 5p, Ce 5d, Ho 5d and S 3p. A shell may have gaps between its marks, so its centre is a mean and needn't be a level. Weight in a distant band can pull a mark far out, and the centre too.", "The shares of the highest filled and the lowest empty state are means over any states that are degenerate with them. Those within 0.3 eV can differ, since a flatter band nearby can outweigh that state.", "The rest of the states lies in shells that aren't named, such as most elements' outer s, or in no orbital, as between the atoms. Most metals' empty p shells aren't projected on, so their neighbours' counts and shares take in part of that weight.", "The empty d shell of Cs isn't projected on, so the other atoms' shares take in part of that weight.", "The d shells of Ce and Ho are wide enough to take in part of the neighbours' states, so their weight in the filled states can be too high.", "These states are calculated without spin–orbit coupling, which would split Ce 4f and Cs 5p.", "The remaining notes are on the crystal's structure and ground state.", "Ho is calculated as trivalent, with its 4f electrons held in the core, so their moment and levels are left out. Its PAW file is pslibrary's, regenerated with an added f projector that was set by agreement with VASP.", "r²SCAN leaves the 4f electron of trivalent Ce at the Fermi level, which can make an insulator a metal. A partly filled 4f shell has several states in r²SCAN, and a calculation can end in one that is up to 0.1 eV per atom above the lowest.", "The gap in r²SCAN+rVV10 is typically 20 to 30% too narrow, by our tests."], "caution": "The crystal's structure or ground state is in some doubt; see the notes after the results.", "values": {"filled_shells": {"Cs 5p": {"electrons_per_atom": 6.0, "centre_eV": -7.52, "lower_mark_eV": -8.0, "upper_mark_eV": -7.2}, "Ce 5d": {"electrons_per_atom": 2.1, "centre_eV": null, "lower_mark_eV": null, "upper_mark_eV": -1.0}, "Ce 4f": {"electrons_per_atom": 1.0, "centre_eV": -0.48, "lower_mark_eV": -1.4, "upper_mark_eV": -0.1}, "Ho 5d": {"electrons_per_atom": 1.8, "centre_eV": null, "lower_mark_eV": null, "upper_mark_eV": -0.8}, "S 3p": {"electrons_per_atom": 4.8, "centre_eV": -1.2, "lower_mark_eV": -2.3, "upper_mark_eV": -0.3}}, "shares_within_0.3_eV_of_the_valence_band_top_percent": {"S 3p": 86, "Ce 4f": 9, "Ho 5d": 1, "Ce 5d": 1, "the rest": 3}, "shares_within_0.3_eV_of_the_conduction_band_bottom_percent": {"Ce 4f": 96, "S 3p": 2, "Ho 5d": 1, "the rest": 1}, "shares_of_the_highest_filled_state_percent": {"S 3p": 80, "Ce 4f": 19, "the rest": 1}, "shares_of_the_lowest_empty_state_percent": {"Ce 4f": 99, "Ho 5d": 1}}, "structure": {"cell": {"a": 6.933, "b": 12.027, "c": 8.486, "beta": 106.01}, "sites": [["Cs", "4g", 0, 0.1677, 0], ["Ce", "2c", 0, 0, 0.5], ["Ho", "4h", 0, 0.3336, 0.5], ["S", "4i", 0.2728, 0, 0.3216], ["S", "8j", 0.2263, 0.167, 0.6783]], "relaxed_in": "r²SCAN+rVV10", "starting_structure": "a calculated one from the Alexandria database"}, "ground_state": {"method": "r²SCAN+rVV10", "program": "our DFT code", "energy_above_hull_meV_per_atom": 16, "magnetic_order_without_the_4f_moments_of_Ho": "none"}, "notes_on_the_results": {"notes": ["Part of Ce 5d lies far down, among the s bands, which pull its lower mark down to −11.1 eV, and can pull its centre too, which comes out at −2.93 eV, so neither is given as a value.", "Part of Ho 5d lies far down, among the s bands, which pull its lower mark down to −10.9 eV, and can pull its centre too, which comes out at −2.68 eV, so neither is given as a value.", "The highest energy at which Cs 5p holds most of the states is −7.14 eV, and the next band begins 4.20 eV above that.", "The remaining notes are on the crystal's structure and ground state.", "Its Ce comes out tetravalent, with no moment, which is doubtful in a compound without N, O, F or Cl: in our tests Ce was trivalent in all 30 such compounds that had a gap and a measured structure, though most of their formulas ask for that. So the real crystal, if it exists, may have moments on Ce, and then a narrower gap or none, whatever the method's usual error."]}, "run_times": {"this_property": ["Our DFT code, r²SCAN+rVV10 single point with density of states (11 atoms, 75 k-points, 700-point k-mesh for the density of states): 54 s on 16 vCPUs (Intel Xeon)."]}}